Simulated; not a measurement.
{"formula": "Sn2S3", "space_group": "Pnma", "property": "point defect", "of": {"defect": "F on S's site", "site": ["S", "4c", 0.2844, 0.25, 0.7122]}, "method": {"name": "HSE06 supercell at one k-point, with the atoms relaxed from where r²SCAN+rVV10 left them after a search in PBEsol, and corrected for its size, with r²SCAN+rVV10's changes of energy in a larger supercell of 120 atoms", "program": "VASP 6.6.1, with our DFT code for the band gap and the permittivities, and pydefect 0.10.1 for the correction", "known_error": "Twenty donors' levels were 0.13 eV from measured ones on average, but the eight deeper than 0.1 eV were 0.3 off and the worst 1.2; those tests had no larger supercell and no relaxation in the hybrid."}, "notes": ["Charges from +1 to −1 were calculated, in a supercell of 60 atoms whose images lie 9.7 Å apart. There, at one mean-value k-point, away from Γ, VASP relaxed 35 defect structures with PBEsol, and then, with r²SCAN+rVV10, the best at each charge that the defect held. A relaxation stops, often at its first step in the second functional, once it is predicted to gain under 4 meV more in the first or 8 meV in the second, and that gain is counted. One that runs out of steps may have up to 50 meV left. The size correction (after Kumagai and Oba) uses a static permittivity of 16 to 21 by axis. Each of three sites of S had its own search through the charges. The numbers here are for the site S3, on which the defect costs least in r²SCAN+rVV10, to within 0.05 eV, at a charge of 0.", "Only the nearest neighbours are listed, so longer bonds may be left out. An element's sites are numbered in the order in which the structure lists them."], "caution": "Some of these results are doubtful; see the notes after them.", "structure": {"cell": {"a": 8.974, "b": 3.758, "c": 14.084}, "sites": [["Sn", "4c", 0.0213, 0.25, 0.1682], ["Sn", "4c", 0.163, 0.25, 0.5517], ["S", "4c", 0.0199, 0.25, 0.3935], ["S", "4c", 0.1633, 0.25, 0.996], ["S", "4c", 0.2844, 0.25, 0.7122]], "relaxed_in": "r²SCAN+rVV10", "starting_structure": "a measured one from the Crystallography Open Database"}, "values": {"host_band_gap_eV": 1.33, "stable_charges": [1, -1], "transition_levels": [{"charges": "+1/-1", "above_valence_band_eV": 0.88, "below_conduction_band_eV": 0.45}]}, "ground_state": {"method": "r²SCAN+rVV10", "program": "our DFT code", "energy_above_hull_meV_per_atom": 0, "magnetic_order": "none"}, "notes_on_the_results": {"notes": ["VASP then relaxed the perfect cell and four of the defect's structures in HSE06, on the same lattice but without dispersion forces. The perfect cell's atoms moved by up to 0.04 Å, which gained 0.09 eV, and the defect's structures were given the same moves beforehand. The valence-band top is the perfect cell's highest level, moved by r²SCAN's step from its k-point to the true top. The gap of 1.33 eV is HSE06's by our DFT code on r²SCAN's structure, plus the 0.09 eV by which relaxing widened it at the cell's k-point. These values leave out spin–orbit coupling, which hardly changes the ground state's gap.", "With r²SCAN+rVV10, VASP also relaxed the states that are stable or nearly so in a larger supercell, of 120 atoms whose images lie 14.4 Å apart, and corrected them likewise. That changed their energies by +0.04 eV at +1, +0.09 eV at 0 and +0.01 eV at −1. HSE06 wasn't run in that cell, and its energies at those charges are given the same changes.", "As the Fermi level rises through the gap, the defect's charge goes from +1 to −1. (+1/−1) lies 0.88 eV above the valence-band top and 0.45 eV below the conduction-band bottom. It takes more than one electron at once (negative U), and there the charge 0 lies 0.22 eV higher.", "Counting from the valence-band top, the study from r²SCAN+rVV10's energies, in HSE06's gap of 1.24 eV on r²SCAN's structure, has (+1/−1) at 0.84 eV.", "At a charge of +1, it has 3 Sn at 2.16 to 2.52 Å, where S had 3 Sn at 2.49 to 2.63 Å, and lies 0.5 Å off the site. At a charge of −1, it has 3 Sn at 2.23 to 2.68 Å, where S had 3 Sn at 2.49 to 2.63 Å, and lies 1.1 Å off the site.", "The defect's own relaxation in HSE06 gained 0.01 eV at +1, 0.02 eV at 0 and 0.03 eV at −1.", "The following capture's numbers are only for information, and aren't settled, since one of its two states isn't counted as stable. At a charge of 0 the defect can capture an electron from the conduction-band bottom, which frees 0.67 eV. The atoms then move, by 5.5 amu^½ Å in mass-weighted distance, and give 0.59 eV to phonons, so the emission peaks at 0.08 eV. Of that relaxation, 0.08 eV is the correction for the cell's size, mostly for the ions' polarisation beyond it. The motion and its forces are only those within the cell. By the forces that set off that motion, the phonons' mean energy is 25 meV, and so the Huang–Rhys factor is 24. That makes the band 0.28 eV wide at half its height in the cold, and 0.43 eV at 300 K. The two states' parabolas cross 0.00 eV up, which is the classical barrier to capture without light. Any error in HSE06's gap passes into these energies. This capture is at the level (0/−1), 0.66 eV above the valence-band top and 0.67 eV below the conduction-band bottom. That isn't among the levels above, since the state at a charge of 0 misses being stable by 0.22 eV where it comes nearest. In that state, with one unpaired electron and 39% of the atoms' spin on one Sn, it has 3 Sn at 2.26 to 2.61 Å, where S had 3 Sn at 2.49 to 2.63 Å, and lies 0.8 Å off the site.", "The levels on the other sites are only for information, and are from r²SCAN+rVV10's energies in the first supercell, counted from HSE06's valence-band top. On S2 it costs 0.07 eV more in mid-gap, and has (+1/−1) at 0.89 eV. On S1 it costs 0.23 eV more in mid-gap, and has (+1/0) at 0.81 eV; (0/−1) at 0.89 eV.", "The remaining notes are on the crystal's structure and ground state.", "At its size, the gap in r²SCAN+rVV10 is typically 20 to 40% too narrow, by our tests, and can be under half the real one."]}, "run_times": {"this_property": ["Our DFT code, r²SCAN single point, 2 runs (20 atoms): 13 s (20 k-points) and 23 s (84 k-points) on 4 vCPUs (AMD EPYC).", "Our DFT code, r²SCAN single point with band energies, 3 runs (20 atoms, 48 k-points): from 8 s (bands at 18 k-points) to 13 s (bands at 75 k-points) on 16 vCPUs (AMD EPYC), summing to 31 s.", "Our DFT code, r²SCAN single point with band energies, 2 runs (20 atoms): 23 s (48 k-points, bands at 5 k-points) and 55 s (42 k-points, bands at 4 k-points) on 4 vCPUs (AMD EPYC).", "Our DFT code, HSE06 single point with band energies (20 atoms, 32 k-points, bands at 6 k-points): 1.7 min on 32 vCPUs (AMD EPYC).", "Our DFT code, r²SCAN DFPT Γ-point phonons, permittivity and Born charges with their ground state (20 atoms, 48 k-points, further k-points of its own for the field's response): 94 s on 16 vCPUs (AMD EPYC).", "pydefect, finite-size charge corrections, 97 runs: 2 to 5 s each on 4 vCPUs, summing to 3.9 min.", "Its runs, timed or not, include those on the perfect crystal, and the semilocal search for the defect's structures."]}}